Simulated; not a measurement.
{"formula": "Ba2HgAsP", "space_group": "Cmc2_1", "property": "refractive index and optical absorption", "method": {"name": "r²SCAN+rVV10 by independent particles, moved to HSE06's gap, without excitons, local fields, phonons or spin–orbit coupling", "program": "dft", "known_error": "In our tests on 54 crystals with direct gaps over 1.2 eV, it missed the refractive index measured below the gap by 3% on average, while Abbe numbers were about a quarter too high, and absorption near the edge was often only half the measured."}, "notes": ["If p, d or f levels of Hg form a band edge, spin–orbit coupling mixes them, which can brighten a weak or forbidden transition, though not one that parity forbids, and can shrink the spread between polarisations."], "caution": "Some of these results are doubtful; see the notes after them.", "structure": {"cell": {"a": 4.525, "b": 17.127, "c": 8.048}, "sites": [["Ba", "4a", 0, 0.0377, 0], ["Ba", "4a", 0, 0.2082, 0.3492], ["Hg", "4a", 0, 0.4012, 0.1507], ["As", "4a", 0, 0.4357, 0.7989], ["P", "4a", 0, 0.1704, 0.7331]], "relaxed_in": "r²SCAN+rVV10", "starting_structure": "a calculated one from the Open Quantum Materials Database"}, "values": {"refractive_index_at_long_wavelengths": 3.29, "electronic_permittivity": 10.8, "refractive_index_at_589_nm": 3.95, "refractive_index_at_589_nm_by_polarisation": {"along a": 4.23, "along b": 3.71, "along c": 3.9}, "birefringence_at_long_wavelengths": 0.101, "birefringence_at_589_nm": 0.524, "abbe_number": null, "onset_of_direct_absorption_at_1_per_μm_eV": 0.96, "onset_above_band_gap_eV": 0.24, "onset_of_direct_absorption_at_10_per_μm_eV": 1.86, "direct_absorption_at_589_nm_per_μm": 15, "efficiency_of_an_ideal_solar_cell_0.5_μm_thick_by_direct_absorption_percent": 20.7}, "ground_state": {"method": "r²SCAN+rVV10", "program": "dft", "energy_above_hull_meV_per_atom": 4, "magnetic_order": "none"}, "notes_on_the_results": {"notes": ["Every transition is moved up by 0.32 eV, which makes the least direct gap 0.72 eV, as in HSE06. That is also its band gap.", "The transition across r²SCAN+rVV10's least direct gap, at Γ, is weak: its Kane energy 2|p|²/m is 0.45 eV, as a mean over polarisations (1.4 along a, 0.00 along b and 0.00 along c). The first transition at that point whose mean Kane energy is 1 eV or more lies 0.23 eV higher.", "Some polarisation reaches 1 per μm at 0.82 eV, and at 0.97 eV all of them do, a spread of 0.15 eV. By axis, it is first reached at 0.82 eV along a, 0.95 eV along b and 0.97 eV along c.", "Up to 8 eV, the mean ε₂, smoothed by 0.1 eV, has a peak of 14 at 2.8 eV.", "Light of 589 nm lies above the direct gap, so the index there is the real part of a complex one, which we haven't tested and which can change fast with the wavelength. The mean index rises by 0.3712 from 656 to 486 nm, for an Abbe number of 8.0, which doesn't count, since the crystal absorbs at or near those wavelengths.", "Sunlight (AM1.5G) offers 59.8 mA/cm² above the band gap of 0.72 eV, of which a film 500 nm thick on a mirror, with no reflection at its front, absorbs 51.6. With only the radiative loss of a perfect absorber with that gap, a film's efficiency would be 20.7%.", "The onsets share the error of HSE06's gap. In our tests on 27 semiconductors to which it gave under 1 eV, HSE06 missed the measured gap by 0.2 eV on average.", "The remaining notes are on the crystal's structure and ground state.", "In r²SCAN+rVV10, a gap as narrow as this crystal's is often half the real one, or less."]}, "run_times": {"this_property": ["HSE06 single point with band energies (10 atoms, 48 k-points, bands at 1 k-point): 12 s on 16 vCPUs (AMD EPYC).", "r²SCAN+rVV10 single point with independent-particle optics (10 atoms, 144 k-points, 135 bands, k·p interpolation between the k-points): 1.9 min on 4 vCPUs (Intel Xeon).", "r²SCAN+rVV10 single point with independent-particle optics (10 atoms, 144 k-points, 1 k-point for the optics, 34 empty bands): 99 s on 4 vCPUs (Intel Xeon).", "Together these used 17 vCPU-minutes."]}}